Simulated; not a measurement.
{"formula": "CuInCr4Se8", "space_group": "F-43m", "property": "Raman spectrum", "method": {"name": "harmonic modes at Γ, from force constants by displacements in r²SCAN", "program": "The DFT code, with our own scripts for the modes and their symmetries", "known_error": "In our tests on 11 magnets with a gap, ten of them with a U, half of 62 measured Raman lines were met within 1.2%, and nine in ten within 3.8%."}, "notes": ["Only a few kinds of bond are examined in naming a mode's motion, so it may also stretch others.", "The lines' areas aren't calculated.", "Scattering by magnons is left out.", "The remaining notes are on the crystal's structure and ground state.", "r²SCAN can choose the wrong magnetic order, or give one to a crystal that really has none."], "caution": "The crystal's structure or ground state is in some doubt; see the notes after the results.", "structure": {"cell": {"a": 10.637}, "sites": [["Cu", "4a", 0, 0, 0], ["In", "4c", 0.25, 0.25, 0.25], ["Cr", "16e", 0.6295, 0.6295, 0.6295], ["Se", "16e", 0.3892, 0.3892, 0.3892], ["Se", "16e", 0.8667, 0.8667, 0.8667]], "relaxed_in": "r²SCAN", "starting_structure": "a calculated one from the Materials Project"}, "values": {"lines_allowed_by_symmetry": 13, "strongest_line_cm-1": null, "strongest_line_percent_of_area": null, "strongest_line_efficiency_1e-9_per_cm_per_sr": null, "total_efficiency_1e-9_per_cm_per_sr": null, "lines": [{"frequency_cm-1": 87, "symmetry": "T2", "kinetic_energy_and_motion": "In 49%, Se 41%"}, {"frequency_cm-1": 96, "symmetry": "T2", "kinetic_energy_and_motion": "Cu 68%, Se 25%"}, {"frequency_cm-1": 147, "symmetry": "E", "kinetic_energy_and_motion": "Se 87%"}, {"frequency_cm-1": 149, "symmetry": "E", "kinetic_energy_and_motion": "Se 89%"}, {"frequency_cm-1": 161, "symmetry": "T2", "kinetic_energy_and_motion": "Se 71%, Cu 21%; stretches Cu–Se"}, {"frequency_cm-1": 178, "symmetry": "T2", "kinetic_energy_and_motion": "Se 87%"}, {"frequency_cm-1": 204, "symmetry": "A1", "kinetic_energy_and_motion": "Se 94%"}, {"frequency_cm-1": 228, "symmetry": "T2", "kinetic_energy_and_motion": "Se 66%, In 29%"}, {"frequency_cm-1": 231, "symmetry": "E", "kinetic_energy_and_motion": "Cr 76%, Se 24%; stretches Cr–Se"}, {"frequency_cm-1": 233, "symmetry": "A1", "kinetic_energy_and_motion": "Se 98%"}, {"frequency_cm-1": 262, "symmetry": "T2", "kinetic_energy_and_motion": "Cr 75%, Se 24%; stretches Cr–Se"}, {"frequency_cm-1": 284, "symmetry": "T2", "kinetic_energy_and_motion": "Cr 77%, Se 23%; stretches Cr–Se"}, {"frequency_cm-1": 293, "symmetry": "A1", "kinetic_energy_and_motion": "Cr 92%; stretches Cr–Se"}], "optical_modes_by_where_symmetry_allows_them": {"Raman": "3A1 + 3E", "Raman and infrared": "7T2", "neither Raman nor infrared": "3T1"}}, "ground_state": {"method": "r²SCAN", "program": "dft", "energy_above_hull_meV_per_atom": 0, "magnetic_order": "ferromagnetic"}, "notes_on_the_results": {"notes": ["No program here can calculate the response to a field of this crystal in r²SCAN.", "A separate calculation of its harmonic spectrum, by frozen waves, found no imaginary mode at its own wavevectors.", "The remaining notes are on the crystal's structure and ground state.", "The gap depends on the magnetic order: on the k-points of the final runs in r²SCAN, an order with opposed spins at +7.5 meV per Cr has a gap about 0.6 eV wider than the given order's.", "Calculated moments can open a gap as narrow as this crystal's in one that is really a metal, as r²SCAN's do in TaSe₂, though a real gap may also be wider."]}, "run_times": {"this_property": ["r²SCAN finite-difference Γ-point phonons with their ground state (14 atoms, 5×5×5 k-mesh, spin-polarised): 2.0 min on 16 vCPUs (AMD EPYC)."]}}